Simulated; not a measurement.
{"material": "amorphous Zr₆₀Ta₄₀ oxide", "nominal_atomic_percent": {"O": 68.75, "Ta": 12.5, "Zr": 18.75}, "how_its_cells_were_made": "The learned potential PET-MAD-S 1.6 cooled 6 melts of about 96 atoms (starting temperature 3700 to 4500 K) at 81 to 99 K/ps, with its pressure corrected to DFT's, to 45% of their starting temperature, and then to 300 K in a few ps. VASP, in r²SCAN+rVV10 without spin, then relaxed each glass's atoms and volume at 0 K. Springs kept the hot anions from pairing. So fast a quench leaves more disorder than a real glass has, and the composition may really crystallise or unmix.", "cell": "Number 4 of 6. One cell's values scatter about the glass's.", "atoms_in_the_cell": {"O": 66, "Ta": 12, "Zr": 18}, "structure": {"method": "A learned potential's quench, last relaxed in r²SCAN+rVV10 by our DFT code.", "cubic_cell_side_angstrom": 10.716, "positions_angstrom": {"O": [[4.4, 1.34, 2.61], [3.77, 1.04, 0.06], [6.57, 3.27, 4.94], [9.92, 8.25, 0.18], [2.29, 9.22, 6.12], [10.08, 2.96, 4.77], [9.71, 1.28, 7.13], [1.27, 6.85, 1.37], [2.44, 9.27, 1.11], [7.62, 2.72, 7.96], [6.88, 5.91, 4.25], [0.76, 6.71, 6.31], [4.61, 9.98, 5.63], [2.58, 7.75, 3.56], [4.66, 6.08, 1.89], [1.82, 4.13, 1.51], [1.8, 3.85, 6.31], [1.65, 1.56, 1.45], [1.2, 0.63, 4.01], [1.64, 4.93, 4.11], [8.02, 7.86, 2.43], [0.18, 9.39, 7.64], [7.12, 5.24, 1.96], [9.9, 2.48, 10.53], [3.37, 7.14, 7.02], [6.84, 2.75, 0.17], [1.36, 1.09, 6.54], [9.27, 10.68, 9.24], [9.76, 5.65, 3.67], [7.91, 9.61, 7.38], [6.73, 0.9, 6.34], [4.38, 3.48, 0.47], [7.54, 8.33, 9.79], [5.94, 7.59, 6.56], [9.79, 0.49, 2.03], [4.13, 2.17, 5.33], [8.67, 6.83, 7.58], [7.51, 10.57, 1.23], [8.1, 8.22, 5.09], [8.65, 4.95, 5.75], [6.7, 0.52, 9.45], [1.59, 2.31, 8.94], [0.54, 4.69, 9.84], [7.29, 2.31, 2.81], [6.64, 5.18, 7.19], [0.96, 10.13, 10.26], [4.61, 1.59, 7.84], [5.81, 8.38, 1.32], [2.59, 10.65, 8.42], [9.43, 3.31, 2.16], [5.49, 8.1, 4.0], [3.67, 3.71, 3.18], [7.88, 5.05, 9.87], [5.39, 3.87, 8.89], [3.92, 5.86, 4.58], [9.78, 5.5, 0.93], [9.29, 0.04, 4.74], [4.36, 4.4, 6.57], [4.83, 9.47, 9.75], [2.92, 5.11, 8.66], [0.34, 7.27, 8.94], [6.8, 10.45, 3.9], [5.35, 6.35, 9.84], [10.48, 8.87, 2.85], [10.41, 4.35, 7.47], [2.52, 8.21, 9.32]], "Ta": [[7.99, 0.74, 7.95], [3.26, 4.12, 5.04], [7.52, 6.63, 5.95], [3.26, 2.55, 1.67], [6.5, 9.47, 10.7], [1.45, 4.04, 8.35], [10.59, 1.24, 5.26], [1.05, 8.06, 10.64], [3.11, 10.07, 10.17], [6.17, 6.99, 2.65], [1.6, 7.95, 7.41], [0.02, 3.93, 0.8]], "Zr": [[3.32, 0.53, 6.57], [6.62, 9.54, 5.74], [0.96, 10.53, 2.23], [8.42, 1.84, 1.07], [9.28, 8.45, 8.73], [9.84, 6.98, 2.2], [5.83, 3.03, 6.83], [5.85, 1.53, 3.97], [2.76, 5.96, 2.67], [6.14, 4.84, 0.14], [3.75, 7.97, 5.12], [8.59, 9.83, 3.02], [8.47, 4.67, 8.11], [4.74, 5.91, 8.05], [0.49, 0.57, 8.52], [0.05, 4.94, 5.44], [5.25, 2.09, 9.77], [8.05, 4.16, 3.66]]}}, "density": {"method": "The volume that VASP's r²SCAN+rVV10 gave after the learned potential's quench.", "known_error": "It was 4% from the measured density (root mean square) in 45 oxide glasses and dense films.", "g_per_cm3": 6.57}, "thermal_conductivity": {"method": "Calculated by the harmonic theory of Allen and Feldman, in r²SCAN+rVV10 without spin, by our plane-wave PAW DFT code. That relaxed the cell's atoms again at its volume, to 0.003 eV/Å, and found its force constants by perturbation theory, at 500 eV and Γ. They were interpolated to 4×4×4 wavevectors, with the long-ranged forces of the Born charges. A mode's diffusivity sums its couplings to the others by the heat flux, and we gave that sum's delta function a Gaussian's standard deviation of 1.2 meV, which is four spacings of the lower half of the modes. The modes have Bose–Einstein statistics, and the structure is frozen at every temperature. Anharmonicity, the long free paths of sound waves, any electrons' heat and a film's interfaces are left out.", "known_error": "It usually reads low, and it failed its check on films. For about 55 bulk oxide glasses at room temperature, it gave a median 0.8 of the measured value, and 0.65 to 1.1 for eight in ten. About a quarter of those were measured as diffusivities, which we multiplied by our own heat capacities. For 19 oxide and nitride films the median was 0.8 too, but that range was 0.5 to 1.6, and it predicted the changes between one laboratory's films no better than assuming none. In–Zn and In–Ga–Zn oxides read 0.45 to 0.75, and no oxide of Hf or Zr could be checked. Other temperatures are nearly unchecked, and the cold values can be much lower still, as Si₃N₄'s was at 100 K.", "at_300_k_w_per_m_k": 0.834, "along_x_y_and_z_at_300_k_w_per_m_k": [0.882, 0.792, 0.826], "by_temperature_w_per_m_k": {"100 K": 0.399, "150 K": 0.56, "200 K": 0.681, "250 K": 0.769, "300 K": 0.834, "400 K": 0.915, "500 K": 0.962, "600 K": 0.99}}, "dielectric_response": {"method": "Perturbation theory in r²SCAN+rVV10 by our DFT code, on a shifted 2×2×2 mesh, with the ions' part from the harmonic modes at Γ. One soft mode can dominate that part in a cell.", "known_error": "These weren't themselves checked against measurements. In 356 oxide cells both constants were a median 2% above those of a method in VASP, whose static constant erred by about 25% against measured oxides. That one was 1.6 to 1.8 times too high for five of nine films with much La or Zr, and only 0.4 to 0.6 of the four highest measured constants, those of Nb₂O₅, SrTa₂O₆, LaLuO₃ and a bismuth borate.", "electronic_dielectric_constant": 4.56, "static_dielectric_constant": 19.4, "mean_born_charges_e": {"O": -2.52, "Ta": 5.91, "Zr": 5.29}}, "run_times": ["r²SCAN+rVV10 relaxation, perturbation theory with a field and Allen–Feldman sums in our DFT code (96 atoms): 513 s on 16 vCPUs (AMD EPYC)."]}